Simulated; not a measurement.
{"guest": "Si", "face": "Cu(111)", "about": "Si in place of Cu, from the face inwards. That bears on whether it gathers at the face of a growing film of Cu, or is buried in it.", "method": "Plane-wave PAW DFT in VASP 6.6.1, with its usual datasets at 450 eV. rev-vdW-DF2 made the structures, from the proposals of the learned potential PET-MAD. RPBE, BEEF-vdW and r²SCAN+rVV10 are single points on those, with all lengths scaled to each one's own lattice. The face is an ideal one, in a small cell with no other defect, and energies are electronic unless they say otherwise. The slab is Cu54, 10.4 Å thick with its lowest 18 atoms held, in a cell of 0.51 nm² by 23.9 Å. Its k-mesh is 3×3 for structures and 7×7 for energies, which are extrapolated from a Gaussian smearing of 0.2 eV, and have a dipole correction. The slab's runs have no spin, and each state was tested for a magnet from one start in rev-vdW-DF2. Against rev-vdW-DF2's, lengths are +2.0% in RPBE, +1.6% in BEEF-vdW, -1.0% in r²SCAN+rVV10. The guest is counted from solid Si, and the atom that it replaces from solid Cu.", "search": "One Cu atom was replaced in each of 3 of its planes. At each site, PET-MAD relaxed 32 starts up to 1.5 Å off the site, and DFT the lowest one or two that stayed within 2.4 Å of it and left the other atoms on theirs. Any structure in which whole planes of the film had slid was set aside, even if lower, since these values are for the unfaulted film. The guest may be lower between the atoms, on top of the face, or where a neighbour has filled the site, none of which is sought here, and nor is any barrier.", "known_errors": ["Our check against measurements, mostly quoted ones, had only lone atoms in pure metals, with no halogen and only two on a lattice site. It added the interstitials' zero-point energies. For the deepest H's energy against the enthalpy of solution in the bulk, in 14 cases (H), rev-vdW-DF2 was off by a mean 0.11 eV (24% of their mean size), and by 21% in the changes between them, which met our mark. The first figure is 42% in RPBE, 52% in BEEF-vdW and 23% in r²SCAN+rVV10. For the face's state against the deepest, beside the enthalpy of segregation, in 15 cases (C, S, Si and H), rev-vdW-DF2 was off by a mean 0.29 eV (23% of their mean size), and by 56% in the changes between them, which missed our mark. The first figure is 25% in RPBE, 25% in BEEF-vdW and 30% in r²SCAN+rVV10. Those on a lattice site were off by 0.70 eV (50%) and 0.75 eV (79%), against measurements that we had marked beforehand as weak.", "In random samples, the differences between a case's states and tops moved by a mean 0.01 eV (1% of their mean size) and at most 0.10 eV, in 174 cases, with two more k-points each way in rev-vdW-DF2. Lone atoms' formation energies then moved by a mean 0.01 eV (1% of their mean size) and at most 0.14 eV, in 171 cases. The Bader charges' grid wasn't tested.", "Our DFT code, a second code with its own datasets, differed on the energies between states and tops by a mean 0.02 eV (1% of their mean size) and at most 0.14 eV, in 122 cases, and in r²SCAN+rVV10 by a mean 0.02 eV (1% of their mean size) and at most 0.15 eV, in 122 cases. It didn't repeat the formation energies.", "On lattice sites, a larger slab moved those differences in rev-vdW-DF2 by a mean 0.11 eV (13% of their mean size) and at most 0.53 eV, in 18 cases, and the formation energies by a mean 0.09 eV (5% of their mean size) and at most 0.59 eV, in 20 cases.", "Between the atoms, a larger slab moved those differences in rev-vdW-DF2 by a mean 0.08 eV (4% of their mean size) and at most 0.37 eV, in 9 cases, and the formation energies by a mean 0.05 eV (4% of their mean size) and at most 0.20 eV, in 9 cases.", "With three times the starts, on the same potential, 1 of 119 states and 1 of 15 tops were new or over 0.05 eV lower."], "sites": [{"site_under_the_outermost_atoms_Å": 0.0, "the_guest_lies": "in the site", "formation_energy_eV": {"rev-vdW-DF2": -0.54, "RPBE": -0.46, "BEEF-vdW": -0.36, "r²SCAN+rVV10": -0.73, "range": "0.37 eV, 71% of their mean size", "signs": "agree"}, "energy_over_that_at_4.1_Å_eV": {"rev-vdW-DF2": -0.29, "RPBE": -0.23, "BEEF-vdW": -0.17, "r²SCAN+rVV10": -0.41, "range": "0.24 eV, 87% of their mean size", "signs": "agree"}, "in_rev-vdW-DF2": {"move_off_the_site_Å": 0.04, "height_over_the_clean_face's_outermost_atoms_Å": 0.04, "nearest_neighbours_Å": {"Cu": [2.53, 2.53, 2.53, 2.53, 2.53, 2.53, 2.57, 2.57, 2.57]}, "bader_charge_e": 0.04, "largest_move_of_a_film_atom_Å": 0.03, "it_and_its_neighbours_Å": "Si 0.00 0.00 0.04; Cu -1.27 -2.19 0.01; Cu -2.53 0.00 0.01; Cu 1.27 -2.19 0.01; Cu -1.26 2.19 0.01; Cu 2.53 0.00 0.01; Cu 1.27 2.20 0.01; Cu 0.00 -1.46 -2.08; Cu 1.26 0.73 -2.08; Cu -1.26 0.73 -2.08"}}, {"site_under_the_outermost_atoms_Å": 2.1, "the_guest_lies": "in the site", "formation_energy_eV": {"rev-vdW-DF2": -0.18, "RPBE": -0.16, "BEEF-vdW": -0.11, "r²SCAN+rVV10": -0.24, "range": "0.13 eV, 75% of their mean size", "signs": "agree"}, "energy_over_that_at_4.1_Å_eV": {"rev-vdW-DF2": 0.07, "RPBE": 0.08, "BEEF-vdW": 0.09, "r²SCAN+rVV10": 0.08, "range": "0.02 eV, of values near zero", "signs": "agree"}, "in_rev-vdW-DF2": {"move_off_the_site_Å": 0.03, "height_over_the_clean_face's_outermost_atoms_Å": -2.09, "nearest_neighbours_Å": {"Cu": [2.52, 2.53, 2.53, 2.54, 2.54, 2.54, 2.55, 2.55, 2.55, 2.55, 2.55, 2.55]}, "bader_charge_e": 0.17, "largest_move_of_a_film_atom_Å": 0.02, "it_and_its_neighbours_Å": "Si 0.00 0.00 -2.09; Cu 0.00 -1.47 -4.14; Cu 1.27 0.74 -4.14; Cu -1.27 0.74 -4.14; Cu 0.00 1.46 -0.02; Cu 1.27 -0.73 -0.02; Cu -1.27 -0.73 -0.02; Cu 2.55 0.00 -2.07; Cu -2.55 0.00 -2.07; Cu 1.27 -2.21 -2.07; Cu -1.27 -2.21 -2.07; Cu 1.28 2.21 -2.07; Cu -1.28 2.21 -2.07"}}, {"site_under_the_outermost_atoms_Å": 4.1, "the_guest_lies": "in the site", "formation_energy_eV": {"rev-vdW-DF2": -0.25, "RPBE": -0.23, "BEEF-vdW": -0.19, "r²SCAN+rVV10": -0.32, "range": "0.13 eV, 53% of their mean size", "signs": "agree"}, "in_rev-vdW-DF2": {"move_off_the_site_Å": 0.01, "height_over_the_clean_face's_outermost_atoms_Å": -4.16, "nearest_neighbours_Å": {"Cu": [2.54, 2.54, 2.54, 2.54, 2.54, 2.54, 2.55, 2.55, 2.55, 2.55, 2.55, 2.55]}, "bader_charge_e": 0.14, "largest_move_of_a_film_atom_Å": 0.03, "it_and_its_neighbours_Å": "Si 0.00 0.00 -4.16; Cu 0.00 1.47 -2.09; Cu 1.27 -0.74 -2.09; Cu -1.27 -0.74 -2.09; Cu 0.00 -1.47 -6.23; Cu 1.27 0.73 -6.23; Cu -1.27 0.73 -6.23; Cu 2.55 0.00 -4.16; Cu 1.27 2.21 -4.16; Cu 1.27 -2.21 -4.16; Cu -1.28 2.21 -4.16; Cu -2.55 0.00 -4.16; Cu -1.27 -2.21 -4.16"}}], "run_times": ["rev-vdW-DF2 single points on a crystal at several volumes in VASP, 2 runs (1 to 2 atoms): 395 to 406 s each on 16 vCPUs (AMD EPYC).", "RPBE single points on a crystal at several volumes in VASP, 2 runs (1 to 2 atoms): 23 to 24 s each on 16 vCPUs (AMD EPYC).", "BEEF-vdW single points on a crystal at several volumes in VASP, 2 runs (1 to 2 atoms): 333 to 395 s each on 16 vCPUs (AMD EPYC).", "r²SCAN+rVV10 single points on a crystal at several volumes in VASP, 2 runs (1 to 2 atoms): 81 to 367 s each on 16 vCPUs (AMD EPYC).", "a search with the learned potential PET-MAD, 4 runs (54 atoms): 42 to 64 s each on 16 vCPUs (AMD EPYC, Intel Xeon).", "rev-vdW-DF2 relaxation of a slab in VASP, with the learned potential PET-MAD choosing the steps, 5 runs (54 atoms): 493 to 631 s each on 16 vCPUs (AMD EPYC).", "rev-vdW-DF2 single point on a slab in VASP, with Bader's charges by critic2, 4 runs (54 atoms): 702 to 1,388 s each on 16 vCPUs (AMD EPYC, Intel Xeon).", "RPBE, BEEF-vdW and r²SCAN+rVV10 single points on a slab in VASP, 4 runs (54 atoms): 3,617 to 9,372 s each on 16 vCPUs (AMD EPYC).", "rev-vdW-DF2 test for spin in VASP, 4 runs (54 atoms): 767 to 1,250 s each on 16 vCPUs (AMD EPYC, Intel Xeon)."]}